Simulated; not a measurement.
{"formula": "Ba2MnInS5", "space_group": "Cmc2_1", "property": "Bader charges", "method": {"name": "r²SCAN+rVV10, with Bader's analysis of the density", "program": "our DFT code", "known_error": "In our tests on over 100 crystals, our DFT code's and VASP's mean charges of an element differed by 0.01 e in the median, and by about 0.3 e at most, in perchlorates, where our DFT code's match a calculation with all the electrons."}, "notes": ["Sites are numbered by element in the order of the structure's list, and are given only where an element's atoms differ by 0.05 e or more.", "A Bader charge is not an oxidation state: in a salt it's usually smaller, and in an alloy it also counts how the atoms share the space.", "Our own script averages the atoms' charges, and gives any maximum of the density on a bond between two like atoms of a non-metal or metalloid to those atoms.", "The remaining notes are on the crystal's structure and ground state.", "Without a U, the gap in r²SCAN+rVV10 of a compound with moments on an open d shell can be several times too narrow.", "r²SCAN+rVV10 can choose the wrong magnetic order, or give one to a crystal that really has none."], "values": {"mean_charges_e": {"Ba": 1.49, "Mn": 1.24, "In": 1.4, "S": -1.12}, "charges_of_unlike_sites_e": {"S1": -1.07, "S2": -1.15, "S3": -1.15, "S4": -1.21, "S5": -1.04}, "mean_basin_volumes_Å3": {"Ba": 25.4, "Mn": 11.9, "In": 16.2, "S": 29.3}}, "structure": {"cell": {"a": 4.128, "b": 17.627, "c": 12.388}, "sites": [["Ba", "4a", 0, 0.1237, 0], ["Ba", "4a", 0, 0.1251, 0.3666], ["Mn", "4a", 0, 0.4375, 0.2475], ["In", "4a", 0, 0.2061, 0.6683], ["S", "4a", 0, 0.039, 0.6703], ["S", "4a", 0, 0.3063, 0.036], ["S", "4a", 0, 0.3115, 0.3165], ["S", "4a", 0, 0.3466, 0.6825], ["S", "4a", 0, 0.4953, 0.4066]], "relaxed_in": "r²SCAN+rVV10", "starting_structure": "a calculated one from the Alexandria database"}, "ground_state": {"method": "r²SCAN+rVV10", "program": "our DFT code", "energy_above_hull_meV_per_atom": 83, "magnetic_order": "antiferromagnetic"}, "run_times": {"this_property": ["Our DFT code, r²SCAN+rVV10 single point with Bader charges (36 atoms, 48 k-points, spin-polarised): 2.2 min on 16 vCPUs (AMD EPYC)."]}}